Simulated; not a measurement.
{"formula": "Bi3(TeO6)(BO3)", "space_group": "P6_3", "property": "point defect", "of": {"defect": "O vacancy", "site": ["O", "6c", 0.2141, 0.7538, 0.3395]}, "method": {"name": "HSE06 supercell at one k-point, with the atoms held where r²SCAN left them after a search in PBEsol, and corrected for its size", "program": "VASP 6.6.1, with our DFT code for the band gap and the permittivities, and pydefect 0.10.1 for the correction", "known_error": "Seven anion vacancies' levels were 0.5 eV from measured ones on average."}, "notes": ["Charges from +2 to 0 were calculated, in a supercell of 84 atoms whose images lie 10.6 Å apart. There, at one mean-value k-point, away from Γ, VASP relaxed nine defect structures with PBEsol, and then, with r²SCAN, the best at each charge that the defect held. A relaxation stops, often at its first step in the second functional, once it is predicted to gain under 4 meV more in the first or 8 meV in the second, and that gain is counted. One that runs out of steps may have up to 50 meV left. The size correction (after Kumagai and Oba) uses a static permittivity of 18 to 44 by axis. Of three sites it is on the one that is lowest at a charge of +2, by 0.20 and 0.75 eV in PBEsol. Its other charges were started only there, and on another site its levels may differ.", "In such a compound of Bi, HSE06's gap may be too wide as well as too narrow, and the levels' depths err with it.", "The remaining notes are on the crystal's structure and ground state.", "With spin–orbit coupling a gap in r²SCAN is usually too narrow, so it needn't be nearer the real one than the gap without."], "caution": "Some of these results are doubtful; see the notes after them.", "structure": {"cell": {"a": 8.798, "c": 5.87}, "sites": [["Bi", "6c", 0.0491, 0.3466, 0], ["B", "2a", 0, 0, 0.1851], ["Te", "2b", "1/3", "2/3", 0.5275], ["O", "6c", 0.079, 0.1799, 0.6798], ["O", "6c", 0.1249, 0.5842, 0.7161], ["O", "6c", 0.2141, 0.7538, 0.3395]], "relaxed_in": "r²SCAN", "starting_structure": "a measured one from the Crystallography Open Database"}, "values": {"host_band_gap_eV": 4.03, "stable_charges": [2, 0], "further_charges_may_be_stable": true, "transition_levels": [{"charges": "+2/0", "above_valence_band_eV": 1.68, "below_conduction_band_eV": 2.35}]}, "ground_state": {"method": "r²SCAN", "program": "our DFT code", "energy_above_hull_meV_per_atom": 0, "magnetic_order": "none"}, "notes_on_the_results": {"notes": ["VASP then ran HSE06 on three of the defect's structures and on the perfect cell, with the atoms held. Those are the states that were stable in r²SCAN or might become so, and the hybrid hasn't tested any other charge. The valence-band top is the perfect cell's highest level, moved by r²SCAN's step from its k-point to the true top, and the gap of 4.0 eV is HSE06's by our DFT code. These values leave out spin–orbit coupling, which narrows the ground state's gap by 0.45 eV.", "As the Fermi level rises through the gap, the defect's charge goes from +2 to 0. (+2/0) lies 1.68 eV above the valence-band top and 2.35 eV below the conduction-band bottom. It takes more than one electron at once (negative U), and there the charge +1 lies 0.30 eV higher. No negative state was found to be stable in the gap.", "Counting from the valence-band top, the study from r²SCAN's energies, in the same gap, has (+2/0) at 1.66 eV.", "At a charge of +2, its nearest Te (at first 1.93 Å away) moves about 0.25 Å outwards, and its nearest Bi (at first 2.23 Å away) moves about 0.3 Å outwards. At a charge of 0, its nearest Te (at first 1.93 Å away) moves about 0.2 Å inwards, and its nearest Bi (at first 2.23 Å away) moves about 0.3 Å outwards.", "No run was made at a negative charge, since the search stops where PBEsol shows no level of the defect's own for more electrons, so such a state isn't ruled out.", "The remaining notes are on the crystal's structure and ground state.", "Without spin–orbit coupling, a wide gap in r²SCAN of an oxide of Bi is typically within about 10% of the measured edge of absorption."]}, "run_times": {"this_property": ["Our DFT code, HSE06 single point with band energies (28 atoms, 36 k-points, bands at 4 k-points): 3.6 min on 16 vCPUs (AMD EPYC).", "Our DFT code, r²SCAN single point with band energies (28 atoms, 80 k-points, bands at 4 k-points): 34 s on 4 vCPUs (AMD EPYC).", "Our DFT code, r²SCAN DFPT Γ-point phonons, permittivity and Born charges with their ground state (28 atoms, 36 k-points, further k-points of its own for the field's response): 1.8 min on 16 vCPUs (AMD EPYC).", "pydefect, finite-size charge corrections, 10 runs: 2 to 3 s each on 4 vCPUs, summing to 23 s.", "Its runs, timed or not, include those on the perfect crystal, and the semilocal search for the defect's structures."]}}